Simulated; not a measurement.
{"formula": "AgZnPdF6", "space_group": "C2/c", "property": "altermagnetism and spin splitting", "method": {"name": "r²SCAN", "program": "dft", "known_error": "Its classing of a given order agreed with a second analysis for all 137 antiferromagnets in our tests, so it is as sure as the calculated order and structure."}, "notes": ["These values belong to the calculated collinear order, which may well not be the real one, and another order would have others.", "In the calculated order, spins are opposed in all of the Pd–Pd pairs at 5.35 Å and in none at 5.50 Å. The real crystal's pattern can be another.", "The remaining notes are on the crystal's structure and ground state.", "r²SCAN can choose the wrong magnetic order, or give one to a crystal that really has none."], "caution": "The crystal's structure or ground state is in some doubt; see the notes after the results.", "values": {"is_altermagnet": false, "largest_spin_moment_within_a_sphere_μB": 0.64}, "structure": {"cell": {"a": 5.498, "b": 9.176, "c": 10.044, "beta": 90.02}, "sites": [["Ag", "4a", 0, 0, 0], ["Zn", "4e", 0, 0.3248, 0.25], ["Pd", "4e", 0, 0.6627, 0.25], ["F", "8f", 0.1415, 0.4999, 0.6459], ["F", "8f", 0.1628, 0.1802, 0.1351], ["F", "8f", 0.1712, 0.1839, 0.646]], "relaxed_in": "r²SCAN", "starting_structure": "a calculated one from the Alexandria database"}, "ground_state": {"method": "r²SCAN", "program": "dft", "energy_above_hull_meV_per_atom": 53, "magnetic_order": "antiferromagnetic", "kind_of_order_is_decided_in_this_method": false}, "notes_on_the_results": {"notes": ["It isn't an altermagnet, since a translation takes one spin's atoms to the other's, which makes the two spins' bands the same at every k-point. None of the orders that were searched is one.", "The remaining notes are on the crystal's structure and ground state.", "The crystal's relaxation began in space group P-31c with 18 atoms in the primitive cell, and didn't keep that symmetry.", "The magnetic order is undecided, since the states that were compared may fill their orbitals differently.", "Against the structure on which the magnetic orders were first compared, the lowest one's relaxation strains the crystal by up to 2.4% and shifts atoms by up to 0.12 Å.", "Without a U, the gap in r²SCAN of a compound with moments on an open d shell can be several times too narrow."]}}